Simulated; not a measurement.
{"formula": "Zr3Fe2Zn3", "space_group": "P-62m", "property": "magnetocrystalline anisotropy and orbital moments", "method": {"name": "r²SCAN with spin–orbit coupling, in the projected form, by second variation, summed by tetrahedra, without the spins' canting", "program": "dft", "known_error": "On 20 ferromagnetic metals in our tests, given their measured structures and orders, it had the measured easy direction for 16 and the anisotropy constant within a factor of two for 10, but another order can reverse its sign. r²SCAN has no unique form for spins that can tilt. On 60 random magnets with small cells, in the DFT code but with smearing, older PAW data and coarser k-meshes, the spin–orbit part in its multicollinear form, which we trust less, differed from the projected form's by a median of 21%, and had the other sign for 6."}, "notes": ["These values belong to the calculated collinear order, which may well not be the real one, and another order would have others.", "The anisotropy is for 0 K, and includes the dipolar energy. We haven't tested the orbital moments against measurements.", "The remaining notes are on the crystal's structure and ground state.", "r²SCAN puts the magnetic metals Cr, Fe and Co too low in energy beside many of their compounds, so one that has been made can seem unstable, most of all where that element is among its competing phases.", "r²SCAN can give a metal moments that are too large, or that the real one lacks, and can choose the wrong order."], "values": {"anisotropy_constant_MJ_per_m3": -0.82, "anisotropy_energy_meV_per_magnetic_atom": -0.35, "easy_plane_at_right_angles_to": "c", "direction_is_clear_of_the_k_point_error": true, "field_that_turns_it_out_of_the_plane_T": 7.6, "spin_magnetisation_T": 0.27, "orbital_moments_μB": {"spins along c": {"Zr": -0.014, "Fe": 0.038}, "spins along a": {"Zr": -0.011, "Fe": 0.049}}}, "structure": {"cell": {"a": 6.651, "c": 3.57}, "sites": [["Zr", "3f", 0.4058, 0, 0], ["Fe", "2d", "1/3", "2/3", 0.5], ["Zn", "3g", 0.7659, 0, 0.5]], "relaxed_in": "r²SCAN", "starting_structure": "a guess, made by putting other elements into a known structure and scaling its cell"}, "ground_state": {"method": "r²SCAN", "program": "dft", "energy_above_hull_meV_per_atom": 157, "magnetic_order": "ferromagnetic"}, "notes_on_the_results": {"notes": ["Spin–orbit coupling is added to the collinear state by second variation. In r²SCAN the spin moments within atomic spheres are Zr −0.24, Fe 2.23 μB.", "The spins lie in the plane at right angles to c. Along c they cost 0.351 meV per magnetic atom more, so K = −0.82 MJ/m³, to within about 0.05 from the k-points and how they are summed.", "In meV per magnetic atom, the energy along a less that along c is made of −0.304 from spin–orbit coupling in second variation with smearing, −0.046 from removing the smearing and −0.002 from the dipolar fields between the atoms (without a sample's shape). Half the change in each element's spin–orbit energy is Zr +0.015, Fe −0.308, Zn −0.008. That splits what two elements cause together equally between them, and would add up to the first part if second order were exact.", "Orbital moments are means over a site's atoms, projected on orthogonalised (Löwdin) atomic orbitals, in second variation, and positive where parallel to the atom's spin.", "As a magnet it has no easy axis, and so no magnetic hardness.", "The dipolar part is summed over the spin density of the run without spin–orbit coupling. It leaves out each atom's field on itself, taking an atom to be all the points that lie nearest to it. With touching spheres as the atoms, it would be −0.005 meV per magnetic atom, in place of −0.002.", "In its projected form, r²SCAN sees the spin density only along the direction that is being tested, so a tilt of the spins away from that direction has no exchange field. Symmetry lets the spins cant when they lie along some of these directions. The projected form leaves out the energy of that canting, which can exceed the whole anisotropy, and reverse its sign.", "The finest k-mesh has 3,168 points. The directions' energies are summed on it by tetrahedra, which have no smearing but converge more slowly with the k-mesh. The density, the spin and orbital moments and the elements' shares have a Gaussian smearing of 0.1 eV. The PAW data and the cutoff, of 561 eV, are the defaults of the DFT code."]}, "run_times": {"this_property": ["r²SCAN single point (8 atoms, 396 k-points, spin-polarised): 63 s on 4 vCPUs (Intel Xeon).", "NumPy and SciPy, dipolar sum over the spin density: 7 s on 4 vCPUs (Intel Xeon).", "r²SCAN single point with force-theorem magnetic anisotropy, continued from the converged state (8 atoms, 396 k-points, 3,168-point k-mesh for the non-self-consistent bands, spin-polarised): 8.1 min on 4 vCPUs (Intel Xeon).", "Together these used 37 vCPU-minutes."]}}